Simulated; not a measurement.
{"formula": "Ti2FeNiIr2Al2", "space_group": "P-4m2", "property": "altermagnetism and spin splitting", "method": {"name": "r²SCAN", "program": "dft", "known_error": "Its classing of a given order agreed with a second analysis for all 137 antiferromagnets in our tests, so it is as sure as the calculated order and structure."}, "notes": ["The values leave out spin–orbit coupling.", "The remaining notes are on the crystal's structure and ground state.", "r²SCAN can give a metal moments that are too large, or that the real one lacks, and can choose the wrong order."], "values": {"is_altermagnet": false, "largest_spin_moment_within_a_sphere_μB": 1.45}, "structure": {"cell": {"a": 4.251, "c": 5.94}, "sites": [["Ti", "2g", 0, 0.5, 0.2454], ["Fe", "1a", 0, 0, 0], ["Ni", "1c", 0.5, 0.5, 0.5], ["Ir", "1b", 0.5, 0.5, 0], ["Ir", "1d", 0, 0, 0.5], ["Al", "2g", 0, 0.5, 0.7497]], "relaxed_in": "r²SCAN", "starting_structure": "a calculated one from the Open Quantum Materials Database"}, "ground_state": {"method": "r²SCAN", "program": "dft", "energy_above_hull_meV_per_atom": 0, "magnetic_order": "antiferromagnetic"}, "notes_on_the_results": {"notes": ["In the calculated order, spins are opposed in all of the Fe–Fe pairs at 4.25 Å and in all at 5.94 Å. The real crystal's pattern can be another.", "It isn't an altermagnet, since a translation takes one spin's atoms to the other's, which makes the two spins' bands the same at every k-point. None of the orders that were searched is one."]}}